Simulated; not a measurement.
{"formula": "TlSrO2Br", "space_group": "P2_1/m", "property": "Bader charges", "method": {"name": "r²SCAN+rVV10, with Bader's analysis of the density", "program": "our DFT code", "known_error": "In our tests on over 100 crystals, our DFT code's and VASP's mean charges of an element differed by 0.01 e in the median, and by about 0.3 e at most, in perchlorates, where our DFT code's match a calculation with all the electrons."}, "notes": ["Sites are numbered by element in the order of the structure's list, and are given only where an element's atoms differ by 0.05 e or more.", "A Bader charge is not an oxidation state: in a salt it's usually smaller, and in an alloy it also counts how the atoms share the space.", "Our own script averages the atoms' charges, and gives any maximum of the density on a bond between two like atoms of a non-metal or metalloid to those atoms.", "The values leave out spin–orbit coupling.", "The remaining notes are on the crystal's structure and ground state.", "The gap in r²SCAN+rVV10 is typically 20 to 30% too narrow, by our tests."], "structure": {"cell": {"a": 6.817, "b": 4.354, "c": 8.191, "beta": 93.41}, "sites": [["Tl", "2e", 0.0565, 0.25, 0.1452], ["Sr", "2e", 0.2089, 0.25, 0.6097], ["Br", "2e", 0.4603, 0.25, 0.2826], ["O", "2e", 0.0826, 0.25, 0.8958], ["O", "2e", 0.966, 0.25, 0.377]], "relaxed_in": "r²SCAN+rVV10", "starting_structure": "a calculated one from the Alexandria database"}, "values": {"mean_charges_e": {"Tl": 1.46, "Sr": 1.62, "Br": -0.73, "O": -1.18}, "charges_of_unlike_sites_e": {"O1": -1.13, "O2": -1.22}, "mean_basin_volumes_Å3": {"Tl": 20.7, "Sr": 18.4, "Br": 43.0, "O": 17.0}}, "ground_state": {"method": "r²SCAN+rVV10", "program": "our DFT code", "energy_above_hull_meV_per_atom": 75, "magnetic_order": "none"}, "notes_on_the_results": {"notes": ["The basins leave out 4% of the cell, where the density is under 0.001 electrons per bohr³."]}, "run_times": {"this_property": ["Our DFT code, r²SCAN+rVV10 single point with Bader charges (10 atoms, 168 k-points): 8 s on 16 vCPUs (Intel Xeon)."]}}